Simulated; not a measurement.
{"formula": "K2Ba(SO4)2", "space_group": "R-3m", "property": "electric field gradients and quadrupole couplings", "method": {"name": "r²SCAN", "program": "dft", "known_error": "In our tests on 74 crystals, 83 quadrupole couplings of various elements lay typically 10% from the measured ones, and within 25% four times in five, though small ones can be far off."}, "notes": ["The gradients are for atoms at rest. Vzz is the tensor's principal value of largest size. A coupling is the size of eQVzz/h, for the isotope's tabulated quadrupole moment Q (Stone, IAEA, INDC(NDS)-0833, 2021). A site's number counts its element's sites in the structure's order.", "The remaining notes are on the crystal's structure and ground state.", "The gap in r²SCAN is typically 20 to 30% too narrow, by our tests."], "values": {"sites": {"K": {"Vzz_1e21_V_per_m2": 0.65, "asymmetry": 0.0, "Vzz_axis": "along c (towards a neighbouring O)", "isotope": "39K", "quadrupole_coupling_size_MHz": 0.943, "highest_NQR_line_MHz": 0.471}, "Ba": {"Vzz_1e21_V_per_m2": -13.8, "asymmetry": 0.0, "isotope": "137Ba", "quadrupole_coupling_size_MHz": 78.7, "highest_NQR_line_MHz": 39.3}, "S": {"Vzz_1e21_V_per_m2": -0.175, "asymmetry": 0.0, "isotope": "33S", "quadrupole_coupling_size_MHz": 0.294, "highest_NQR_line_MHz": 0.147}, "O1": {"Vzz_1e21_V_per_m2": 13.2, "asymmetry": 0.0, "isotope": "17O", "quadrupole_coupling_size_MHz": 8.2, "highest_NQR_line_MHz": 2.46}, "O2": {"Vzz_1e21_V_per_m2": 13.2, "asymmetry": 0.04, "isotope": "17O", "quadrupole_coupling_size_MHz": 8.16, "highest_NQR_line_MHz": 2.45}}}, "structure": {"cell": {"a": 5.531, "c": 21.504}, "sites": [["K", "6c", 0, 0, 0.202], ["Ba", "3a", 0, 0, 0], ["S", "6c", 0, 0, 0.4071], ["O", "6c", 0, 0, 0.3381], ["O", "18h", 0.1461, 0.8539, 0.5698]], "relaxed_in": "r²SCAN", "starting_structure": "a calculated one, made by putting other elements into a structure from the Materials Project or the Crystallography Open Database and relaxing it with the learned potential PET-OMat"}, "ground_state": {"method": "r²SCAN", "program": "dft", "energy_above_hull_meV_per_atom": 0, "magnetic_order": "none"}, "run_times": {"this_property": ["r²SCAN single point with electric field gradients (13 atoms, 196 k-points): 19 s on 4 vCPUs (Intel Xeon)."]}}